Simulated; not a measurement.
{"formula": "Ti3Nb3Ge2Si", "space_group": "P-62m", "property": "optical response and colour of a metal", "method": {"name": "r²SCAN", "program": "dft", "known_error": "In our tests on 21 metals, its reflectance near 633 nm missed the measured one by 4 percentage points in the median, but by 19 to 28 in copper, TiN and AuAl₂, and in an earlier test by 38 in VN."}, "notes": ["The spectrum is that of independent particles, without local fields or spin–orbit coupling. The free electrons' damping isn't calculated, but taken as 0.1 eV. The transitions between bands are smeared by 0.1 eV, and their lifetimes, which would smooth peaks and dips, are left out.", "A reflectance is a flat surface's at normal incidence, and the colour is that of its mirror reflection in daylight. They and ε are means over polarisations. The film is free-standing and has that mean ε, and the sunlight is AM1.5G. The sphere is far smaller than the wavelength, and a value for a range is a mean over photon energy. The dip is the lowest clear local minimum from 390 to 750 nm, and its place is only rough.", "The lowest plasmon is taken as the first energy at which ε₁ rises through zero with an ε₂ under 2, or under 5 if that zero is sharp. The strongest peak of energy loss can lie far higher. Over 8 eV ε₁ often grazes zero, so the plasmon can be many eV wide, and another zero could have counted. Its energy hasn't been tested against measurement."], "structure": {"cell": {"a": 6.837, "c": 3.609}, "sites": [["Ti", "3f", 0.2494, 0, 0], ["Nb", "3g", 0.5891, 0, 0.5], ["Ge", "2c", "1/3", "2/3", 0], ["Si", "1b", 0, 0, 0.5]], "relaxed_in": "r²SCAN", "starting_structure": "a calculated one from the Open Quantum Materials Database"}, "values": {"unscreened_plasma_energy_of_free_electrons_eV": 2.08, "least_unscreened_plasma_energy_over_polarisations_eV": 1.73, "polarisation_of_plasmon_and_onset": "across c", "lowest_plasmon_eV": 19.2, "interband_onset_eV": null, "reflectance_percent": {"450 nm": 41, "550 nm": 61, "633 nm": 64, "650 nm": 64}, "permittivity_at_633_nm": {"ε1": -5.5, "ε2": 32}, "dip_in_reflectance": {"wavelength_nm": 440, "reflectance_percent": 41}, "interband_ε2": {"0.5 eV": 58, "0.75 eV": 39, "1 eV": 33, "1.25 eV": 32, "1.5 eV": 33, "2 eV": 30, "3 eV": 14, "5 eV": 10}, "plasmonic_quality_−ε1/ε2_at_633_nm": 0.17, "colour_CIELAB": {"L*": 82, "a*": -2, "b*": 18, "C*": 18}, "sunlight_absorbed_by_an_opaque_piece_percent": 43, "daylight_through_a_10_nm_film_percent": 21, "width_of_hyperbolic_range_eV": 0.0, "absorption_of_a_small_sphere_in_water_um2_per_um3": {"400 to 700 nm": 14, "700 to 1350 nm": 3.3}, "mean_interband_ε2_from_800_to_2500_nm": 36}, "ground_state": {"method": "r²SCAN", "program": "dft", "energy_above_hull_meV_per_atom": 6, "magnetic_order": "none"}, "notes_on_the_results": {"notes": ["The free electrons' plasma energy is 2.08 eV (2.2 across c and 1.7 along c). The plasmon is given for light polarised across c, where the crystal conducts best. That polarisation's ε₁ first rises through zero at 0.27 eV, but with an ε₂ of 82 that is too damped to count as a plasmon. The lowest zero that is sharp, or has little loss, is the plasmon at 19.20 eV. By axis, the lowest plasmons are: none under 8 eV (a zero at 0.27 eV is too damped) across c and 7.19 eV (a zero at 0.55 eV is too damped) along c.", "Up to 8 eV, the mean ε₂ of the transitions between bands has local peaks of 41 at 1.8 eV, 20 at 3.4 eV, 10 at 6.2 eV and 9.4 at 7.7 eV. For light polarised across c, the ε₂ of the transitions between bands is already over 1 at 0.3 eV, the lowest energy that is looked at, so no onset is given. A clear window, in which it stays under 1 just above the plasmon, is looked for only where the plasmon lies under 5 eV.", "At 633 nm, by axis, ε is −9.9 + 35i across c and 3.2 + 28i along c. Depending on the polarisation, it reflects 67% across c and 57% along c, a contrast of 10 points.", "Between 0.5 and 5 eV, a small sphere of it in water absorbs with its most prominent peak at 2.52 eV, where its cross-section for each volume is 22 μm² per μm³ and ε is −2.0 + 11i for the polarisation that absorbs most. By 5 eV that cross-section has risen further, to 50. The sphere's plasmon needs ε₁ near −3.5 and a small ε₂.", "From 3.40 eV to 3.83 eV, ε₁ is negative for one polarisation and positive for another, and that is the widest of several such stretches. But to count as hyperbolic it has to be larger in size than ε₂ in both, and no such range is 0.05 eV wide. Within that stretch it comes nearest at 3.52 eV, where ε is −2.0 + 19i across c and 1.7 + 18i along c."]}, "run_times": {"this_property": ["r²SCAN single point with independent-particle optics (9 atoms, 588 k-points, 130 bands, k·p interpolation between the k-points): 73 s on 4 vCPUs (AMD EPYC)."]}}